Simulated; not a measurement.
{"formula": "CaNiO3", "space_group": "R-3c", "property": "band gap", "method": {"name": "HSE06, without phonons or spin–orbit coupling", "program": "dft", "known_error": "In our tests HSE06 and r²SCAN disagreed on which magnets are half-metals, as on Co₂MnSi and Co₂FeSi, and we have no test of one spin's gap against measurement."}, "notes": ["HSE06 exaggerates a metal's splitting of the spins, and can make a half-metal of one that really has no such gap, or no moments.", "The calculation keeps the crystal's symmetry, so it could miss a gap that needs orbitals or charges to order, or atoms to pair.", "The remaining notes are on the crystal's structure and ground state.", "r²SCAN+U can choose the wrong magnetic order, or give one to a crystal that really has none."], "caution": "The crystal's structure or ground state is in some doubt; see the notes after the results.", "structure": {"cell": {"a": 5.363, "c": 12.406}, "sites": [["Ca", "6a", 0, 0, 0.25], ["Ni", "6b", 0, 0, 0], ["O", "18e", 0.4284, 0, 0.25]], "relaxed_in": "r²SCAN+U (U = 2.4 eV on Ni)", "starting_structure": "a calculated one from the Alexandria database"}, "values": {"band_gap_eV": 0.0, "gap_of_one_spin_eV": 2.71, "sizes_of_the_largest_moments_within_atomic_spheres_μB": {"Ni": 0.77, "O": 0.25}}, "ground_state": {"method": "r²SCAN+U", "program": "dft", "energy_above_hull_meV_per_atom": 118, "band_gap_eV": 0.0, "magnetic_order": "ferrimagnetic"}, "notes_on_the_results": {"notes": ["It is a half-metal in HSE06: the spin of the negative moments has a gap of 2.71 eV, with the Fermi level about 0.8 eV above the gap's lower edge.", "In r²SCAN+U it is a half-metal too.", "The remaining notes are on the crystal's structure and ground state.", "Another structure of this formula, one from our own calculations in space group P6_322, lies 107 meV per atom below the crystal.", "The crystal comes out as a metal with its U, which suits insulators: a U favours moments, and an order of charges or orbitals that would open a gap can be missed."]}, "run_times": {"this_property": ["HSE06 single point with band energies, 2 runs (10 atoms, 175 k-points, bands at 8 k-points, spin-polarised): 44 s to 2.0 min each on 16 vCPUs.", "PBEsol+U single point, 6 runs (10 atoms, 3×3×3 k-mesh, spin-polarised): 5 to 8 s each on 4 vCPUs, summing to 40 s.", "PBEsol+U search for the lowest filling of the orbitals (10 atoms, 3×3×3 k-mesh, spin-polarised, light settings): 8 s on 4 vCPUs (Intel Xeon).", "Together these used 47 vCPU-minutes."]}}